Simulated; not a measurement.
{"formula": "CuMoO4", "space_group": "P-1", "property": "band gap and magnetic moments under pressure", "method": {"name": "r²SCAN, from cells of slightly less and more volume with the shape and atoms relaxed, at 0 K", "program": "dft", "known_error": "In our tests of r²SCAN on nine mostly stiff crystals without moments, the gap's dE/d ln V was on average 1.0 eV from the measured one and its dE/dP 7 meV per GPa, though a soft crystal's error per GPa can be many times that, and those tests say nothing of a magnet's slopes."}, "notes": ["The remaining notes are on the crystal's structure and ground state.", "A non-collinear magnetic order, of which none was calculated, may be lower.", "r²SCAN can choose the wrong magnetic order, or give one to a crystal that really has none."], "caution": "Some of these results are doubtful; see the notes after them.", "values": {"gap_slope_with_pressure_meV_per_GPa": -71.0, "gap_slope_with_log_volume_eV": 5.37, "least_direct_gap_slope_with_log_volume_eV": null, "log_moment_slope_with_log_volume": 0.12, "hydrostatic_bulk_modulus_GPa": 75.6}, "measured": ["Measured: bulk modulus 67 GPa (α, second-order Birch-Murnaghan fit, B' fixed at 4, high-pressure powder XRD).", "Measured: bulk modulus 68 GPa (γ, powder, third-order Birch-Murnaghan fit, B0' = 3.1, high-pressure XRD).", "Measured: bulk modulus 62 GPa (α, third-order Birch-Murnaghan fit, B' = 5.1, high-pressure powder XRD)."], "structure": {"cell": {"a": 4.743, "b": 4.86, "c": 5.881, "alpha": 88.53, "beta": 80.57, "gamma": 86.95}, "sites": [["Cu", "2i", 0.011, 0.2476, 0.3465], ["Mo", "2i", 0.464, 0.2565, 0.8247], ["O", "2i", 0.2337, 0.9027, 0.3795], ["O", "2i", 0.2482, 0.4317, 0.6466], ["O", "2i", 0.2807, 0.9543, 0.9085], ["O", "2i", 0.2885, 0.4261, 0.1225]], "relaxed_in": "r²SCAN", "starting_structure": "a measured one from the Crystallography Open Database"}, "ground_state": {"method": "r²SCAN", "program": "dft", "energy_above_hull_meV_per_atom": 0, "band_gap_eV": 1.24, "magnetic_order": "antiferromagnetic"}, "notes_on_the_results": {"notes": ["With 2% less and more volume (steps of 0.02 in ln V), and the shape and atoms relaxed, in the same magnetic order, the pressure changes by +1.69 and −1.33 GPa, which is a bulk modulus of 75.6 GPa. Each 1% of volume changes a by 0.55%, b by 0.16% and c by 0.46%, and the angles too.", "The r²SCAN gap changes by −116 meV when squeezed and by +99 meV when stretched, so dE/d ln V is 5.37 eV and dE/dP is −71.0 meV per GPa.", "The least direct gap changes by −116 meV when squeezed and by +101 meV when stretched. Those make no single slope. The squeezed side alone gives a dE/d ln V of 5.80 eV and the stretched side 5.06, and neither counts as a result.", "The integral of the spin density's size, which is 0.15 μB per atom, changes by −0.24% when squeezed and by +0.23% when stretched, so d ln m/d ln V is 0.12.", "The remaining notes are on the crystal's structure and ground state.", "Without a U, the gap in r²SCAN of a compound with moments on an open d shell can be several times too narrow."]}, "run_times": {"this_property": ["r²SCAN relaxation in a fixed cell, 9 runs (24 atoms, 160 k-points, spin-polarised): from 88 s (6 steps) to 3.8 min (7 steps) on 16 vCPUs, summing to 19 min.", "r²SCAN single point with band energies, 3 runs (24 atoms, 160 k-points, spin-polarised): from 29 s (bands at 84 k-points) to 83 s (bands at 86 k-points) on 16 vCPUs (AMD EPYC), summing to 2.7 min.", "Together these used 5.9 vCPU-hours."]}}